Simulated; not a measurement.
{"formula": "Cs2PbCe2Se6", "space_group": "C2/m", "property": "Bader charges", "method": {"name": "r²SCAN+rVV10, with Bader's analysis of the density", "program": "our DFT code", "known_error": "In our tests on over 100 crystals, our DFT code's and VASP's mean charges of an element differed by 0.01 e in the median, and by about 0.3 e at most, in perchlorates, where our DFT code's match a calculation with all the electrons."}, "notes": ["A Bader charge is not an oxidation state: in a salt it's usually smaller, and in an alloy it also counts how the atoms share the space.", "Our own script averages the atoms' charges, and gives any maximum of the density on a bond between two like atoms of a non-metal or metalloid to those atoms.", "The values leave out spin–orbit coupling.", "The remaining notes are on the crystal's structure and ground state.", "r²SCAN leaves the 4f electron of trivalent Ce at the Fermi level, which can make an insulator a metal. A partly filled 4f shell has several states in r²SCAN, and a calculation can end in one that is up to 0.1 eV per atom above the lowest."], "caution": "The crystal's structure or ground state is in some doubt; see the notes after the results.", "structure": {"cell": {"a": 7.406, "b": 12.883, "c": 8.688, "beta": 105.24}, "sites": [["Cs", "4g", 0, 0.1585, 0], ["Pb", "2c", 0, 0, 0.5], ["Ce", "4h", 0, 0.334, 0.5], ["Se", "4i", 0.2987, 0, 0.3121], ["Se", "8j", 0.2345, 0.1781, 0.686]], "relaxed_in": "r²SCAN+rVV10", "starting_structure": "a calculated one from the Alexandria database"}, "values": {"mean_charges_e": {"Cs": 0.8, "Pb": 0.95, "Ce": 1.85, "Se": -1.04}, "mean_basin_volumes_Å3": {"Cs": 39.2, "Pb": 26.4, "Ce": 19.7, "Se": 38.7}}, "ground_state": {"method": "r²SCAN+rVV10", "program": "our DFT code", "energy_above_hull_meV_per_atom": 36, "magnetic_order": "none"}, "notes_on_the_results": {"notes": ["The basins leave out 6% of the cell, where the density is under 0.001 electrons per bohr³.", "The remaining notes are on the crystal's structure and ground state.", "Spin–orbit coupling narrows the gap in r²SCAN+rVV10 little, if at all. In our tests on such compounds of Pb, Bi or Po, that gap was typically 20 to 30% narrower than HSE06's, which may itself be too wide.", "Its Ce comes out tetravalent, with no moment, which is doubtful in a compound without N, O, F or Cl: in our tests Ce was trivalent in all 30 such compounds that had a gap and a measured structure, though most of their formulas ask for that. So the real crystal, if it exists, may have moments on Ce, and then a narrower gap or none, whatever the method's usual error."]}, "run_times": {"this_property": ["Our DFT code, r²SCAN+rVV10 single point with Bader charges (11 atoms, 100 k-points): 42 s on 16 vCPUs (Intel Xeon)."]}}